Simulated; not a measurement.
{"formula": "CaAl2SiO6", "space_group": "Cc", "property": "band gap under pressure", "method": {"name": "r²SCAN, from cells of slightly less and more volume with the shape and atoms relaxed, at 0 K", "program": "dft", "known_error": "In our tests of r²SCAN on nine mostly stiff crystals without moments, the gap's dE/d ln V was on average 1.0 eV from the measured one and its dE/dP 7 meV per GPa, though a soft crystal's error per GPa can be many times that."}, "notes": ["The remaining notes are on the crystal's structure and ground state.", "The gap in r²SCAN is typically 20 to 30% too narrow, by our tests."], "caution": "The crystal's structure or ground state is in some doubt; see the notes after the results.", "values": {"gap_slope_with_pressure_meV_per_GPa": 52.9, "gap_slope_with_log_volume_eV": -7.7, "least_direct_gap_slope_with_log_volume_eV": -7.77, "hydrostatic_bulk_modulus_GPa": 146}, "structure": {"cell": {"a": 9.631, "b": 8.631, "c": 5.268, "beta": 105.91}, "sites": [["Ca", "4a", 0, 0.1866, 0], ["Al", "4a", 0.0081, 0.4107, 0.5208], ["Al", "4a", 0.2972, 0.402, 0.9695], ["Si", "4a", 0.2223, 0.0963, 0.5418], ["O", "4a", 0.1065, 0.4266, 0.8833], ["O", "4a", 0.1402, 0.2576, 0.4626], ["O", "4a", 0.1626, 0.0111, 0.7714], ["O", "4a", 0.3737, 0.4742, 0.7329], ["O", "4a", 0.3719, 0.2226, 0.0802], ["O", "4a", 0.3973, 0.0898, 0.634]], "relaxed_in": "r²SCAN", "starting_structure": "a calculated one from the Materials Project"}, "ground_state": {"method": "r²SCAN", "program": "dft", "energy_above_hull_meV_per_atom": 56, "band_gap_eV": 5.61, "magnetic_order": "none"}, "notes_on_the_results": {"notes": ["With 2% less and more volume (steps of 0.02 in ln V), and the shape and atoms relaxed, the pressure changes by +3.05 and −2.77 GPa, which is a bulk modulus of 146 GPa. Each 1% of volume changes a by 0.36%, b by 0.34% and c by 0.35%, and the angles too.", "The r²SCAN gap changes by +156 meV when squeezed and by −152 meV when stretched, so dE/d ln V is −7.70 eV and dE/dP is 52.9 meV per GPa.", "The least direct gap changes by +155 meV when squeezed and by −156 meV when stretched, so its dE/d ln V is −7.77 eV and its dE/dP is 53.4 meV per GPa.", "The remaining notes are on the crystal's structure and ground state.", "Another structure of this formula, one from the Materials Project in space group C2, lies 36 meV per atom below the crystal."]}, "run_times": {"this_property": ["r²SCAN relaxation in a fixed cell, 7 runs (20 atoms, 180 k-points): from 26 s to 33 s (both of those: 5 steps) on 16 vCPUs, summing to 3.3 min.", "r²SCAN single point with band energies, 3 runs (20 atoms, bands at 58 k-points): from 9 s (48 k-points) to 12 s (45 k-points) on 16 vCPUs (AMD EPYC), summing to 30 s.", "Together these used 60 vCPU-minutes."]}}